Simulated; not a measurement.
{"series": "on amorphous SiO₂ with 4.1 OH per nm²: first M(NEtMe)₄ binds at O–H and loses NEtMe as HNEtMe; and in this step the grafted group loses NEtMe as HNEtMe to another O–H", "what_changes": "the central atom M", "about": "These values are gathered from the members' own records, and the series may have further members that aren't given here. A pair of members is compared in the methods that have both. The methods disagree on it if two put it in opposite orders, each by more than any stated margin, and it's otherwise too close to tell if one is within that margin. Signs are counted likewise. A percentage is null where the mean size is within the margin. Agreement between methods doesn't show that they're right.", "quantities": [{"quantity": "the barrier from the lowest earlier minimum on the surface to the saddle, in eV", "methods_and_checks": ["Plane-wave PAW DFT on slabs in the DFT code, with no zero-point terms. A learned potential proposed the structures, r²SCAN+rVV10 converged them, and any other method is a single point on those. This sort of step missed our check against measurements. Against 4 measured apparent activation energies, of silanes with silica's OH and of water with Al–CH₃, with zero-point terms added, r²SCAN+rVV10 was off by 0.27 eV on average (31% of their mean size), and too low in 2. On the same structures the error was 0.26 eV (30%) in HSE06-D3(BJ), 0.28 eV (33%) in rev-vdW-DF2, 0.48 eV (56%) in RPBE. Of 5 differences over 0.3 eV between those cases, r²SCAN+rVV10 had the right sign in 3, and was off by 0.45 eV (55%) on average. One reference was measured in supercritical CO₂, and one is our slope through two measured rates. No barrier of a metal precursor, or on a nitride, was checked. As a rough test of energies, one molecule's ligand exchanges in r²SCAN+rVV10 released this share of a whole cycle's measured heat, which includes the film's condensation: 72% for Al₂O₃. RPBE has no dispersion term, so can put a state that dispersion binds, as it does a large adsorbed molecule, far too high. The methods' agreement is therefore also counted without it."], "members": [{"member": "Hf", "note": "Its own record lists a doubt. Its step draws two distant sites together, and its energies may be far lower at a closer pair. Its first exchange was kept to paired silanols, and so may be at another site than that exchange's own record has. It lies at whichever site of one amorphous patch its own search chose, so a difference from another member can be that of their sites.", "r²SCAN+rVV10": 0.16, "HSE06-D3(BJ)": 0.15, "rev-vdW-DF2": 0.1, "RPBE": 0.16, "ωB97M-V": 0.26}, {"member": "Zr", "note": "Its own record lists a doubt. Its step draws two distant sites together, and its energies may be far lower at a closer pair. Its first exchange was kept to paired silanols, and so may be at another site than that exchange's own record has. It lies at whichever site of one amorphous patch its own search chose, so a difference from another member can be that of their sites.", "r²SCAN+rVV10": 0.2, "HSE06-D3(BJ)": 0.21, "rev-vdW-DF2": 0.18, "RPBE": 0.27, "ωB97M-V": 0.29}], "agreement": {"margin": 0.03, "all methods but RPBE": {"on_each_member's_sign": {"agree": 2, "disagree": 0}, "on_each_pair's_order": {"agree": 0, "disagree": 0, "too_close_to_tell": 1}}, "all methods": {"on_each_member's_sign": {"agree": 2, "disagree": 0}, "on_each_pair's_order": {"agree": 0, "disagree": 0, "too_close_to_tell": 1}}, "HSE06-D3(BJ) against r²SCAN+rVV10": {"on_each_member's_sign": {"agree": 2, "disagree": 0}, "on_each_pair's_order": {"agree": 1, "disagree": 0}, "mean_difference": 0.0, "mean_absolute_difference_as_percent_of_the_mean_size": 5.6, "mean_absolute_difference_in_changes_between_members_as_percent_of_their_mean_size": 50.0}, "rev-vdW-DF2 against r²SCAN+rVV10": {"on_each_member's_sign": {"agree": 2, "disagree": 0}, "on_each_pair's_order": {"agree": 1, "disagree": 0}, "mean_difference": -0.04, "mean_absolute_difference_as_percent_of_the_mean_size": 22.2, "mean_absolute_difference_in_changes_between_members_as_percent_of_their_mean_size": 100.0}, "ωB97M-V against r²SCAN+rVV10": {"on_each_member's_sign": {"agree": 2, "disagree": 0}, "on_each_pair's_order": {"agree": 0, "disagree": 0, "too_close_to_tell": 1}, "mean_difference": 0.095, "mean_absolute_difference_as_percent_of_the_mean_size": 52.8, "mean_absolute_difference_in_changes_between_members_as_percent_of_their_mean_size": 25.0}, "RPBE against r²SCAN+rVV10": {"on_each_member's_sign": {"agree": 2, "disagree": 0}, "on_each_pair's_order": {"agree": 1, "disagree": 0}, "mean_difference": 0.035, "mean_absolute_difference_as_percent_of_the_mean_size": 19.4, "mean_absolute_difference_in_changes_between_members_as_percent_of_their_mean_size": 175.0}}}, {"quantity": "the largest rise on the whole way from the reactants to the products, any desorption included, in eV", "methods_and_checks": ["Plane-wave PAW DFT on slabs in the DFT code, with no zero-point terms. A learned potential proposed the structures, r²SCAN+rVV10 converged them, and any other method is a single point on those. This sort of step missed our check against measurements. Against 4 measured apparent activation energies, of silanes with silica's OH and of water with Al–CH₃, with zero-point terms added, r²SCAN+rVV10 was off by 0.27 eV on average (31% of their mean size), and too low in 2. On the same structures the error was 0.26 eV (30%) in HSE06-D3(BJ), 0.28 eV (33%) in rev-vdW-DF2, 0.48 eV (56%) in RPBE. Of 5 differences over 0.3 eV between those cases, r²SCAN+rVV10 had the right sign in 3, and was off by 0.45 eV (55%) on average. One reference was measured in supercritical CO₂, and one is our slope through two measured rates. No barrier of a metal precursor, or on a nitride, was checked. As a rough test of energies, one molecule's ligand exchanges in r²SCAN+rVV10 released this share of a whole cycle's measured heat, which includes the film's condensation: 72% for Al₂O₃. RPBE has no dispersion term, so can put a state that dispersion binds, as it does a large adsorbed molecule, far too high. The methods' agreement is therefore also counted without it."], "members": [{"member": "Hf", "note": "Its own record lists a doubt. Its step draws two distant sites together, and its energies may be far lower at a closer pair. Its first exchange was kept to paired silanols, and so may be at another site than that exchange's own record has. It lies at whichever site of one amorphous patch its own search chose, so a difference from another member can be that of their sites.", "r²SCAN+rVV10": 0.62, "HSE06-D3(BJ)": 0.53, "rev-vdW-DF2": 0.53, "RPBE": 0.16, "ωB97M-V": 0.69}, {"member": "Zr", "note": "Its own record lists a doubt. Its step draws two distant sites together, and its energies may be far lower at a closer pair. Its first exchange was kept to paired silanols, and so may be at another site than that exchange's own record has. It lies at whichever site of one amorphous patch its own search chose, so a difference from another member can be that of their sites.", "r²SCAN+rVV10": 0.72, "HSE06-D3(BJ)": 0.61, "rev-vdW-DF2": 0.6, "RPBE": 0.27, "ωB97M-V": 0.78}], "agreement": {"margin": 0.03, "all methods but RPBE": {"on_each_member's_sign": {"agree": 2, "disagree": 0}, "on_each_pair's_order": {"agree": 1, "disagree": 0}}, "all methods": {"on_each_member's_sign": {"agree": 2, "disagree": 0}, "on_each_pair's_order": {"agree": 1, "disagree": 0}}, "HSE06-D3(BJ) against r²SCAN+rVV10": {"on_each_member's_sign": {"agree": 2, "disagree": 0}, "on_each_pair's_order": {"agree": 1, "disagree": 0}, "mean_difference": -0.1, "mean_absolute_difference_as_percent_of_the_mean_size": 14.9, "mean_absolute_difference_in_changes_between_members_as_percent_of_their_mean_size": 20.0}, "rev-vdW-DF2 against r²SCAN+rVV10": {"on_each_member's_sign": {"agree": 2, "disagree": 0}, "on_each_pair's_order": {"agree": 1, "disagree": 0}, "mean_difference": -0.105, "mean_absolute_difference_as_percent_of_the_mean_size": 15.7, "mean_absolute_difference_in_changes_between_members_as_percent_of_their_mean_size": 30.0}, "ωB97M-V against r²SCAN+rVV10": {"on_each_member's_sign": {"agree": 2, "disagree": 0}, "on_each_pair's_order": {"agree": 1, "disagree": 0}, "mean_difference": 0.065, "mean_absolute_difference_as_percent_of_the_mean_size": 9.7, "mean_absolute_difference_in_changes_between_members_as_percent_of_their_mean_size": 10.0}, "RPBE against r²SCAN+rVV10": {"on_each_member's_sign": {"agree": 2, "disagree": 0}, "on_each_pair's_order": {"agree": 1, "disagree": 0}, "mean_difference": -0.455, "mean_absolute_difference_as_percent_of_the_mean_size": 67.9, "mean_absolute_difference_in_changes_between_members_as_percent_of_their_mean_size": 10.0}}}, {"quantity": "the reaction energy, in eV", "methods_and_checks": ["Plane-wave PAW DFT on slabs in the DFT code, with no zero-point terms. A learned potential proposed the structures, r²SCAN+rVV10 converged them, and any other method is a single point on those. This sort of step missed our check against measurements. Against 4 measured apparent activation energies, of silanes with silica's OH and of water with Al–CH₃, with zero-point terms added, r²SCAN+rVV10 was off by 0.27 eV on average (31% of their mean size), and too low in 2. On the same structures the error was 0.26 eV (30%) in HSE06-D3(BJ), 0.28 eV (33%) in rev-vdW-DF2, 0.48 eV (56%) in RPBE. Of 5 differences over 0.3 eV between those cases, r²SCAN+rVV10 had the right sign in 3, and was off by 0.45 eV (55%) on average. One reference was measured in supercritical CO₂, and one is our slope through two measured rates. No barrier of a metal precursor, or on a nitride, was checked. As a rough test of energies, one molecule's ligand exchanges in r²SCAN+rVV10 released this share of a whole cycle's measured heat, which includes the film's condensation: 72% for Al₂O₃. RPBE has no dispersion term, so can put a state that dispersion binds, as it does a large adsorbed molecule, far too high. The methods' agreement is therefore also counted without it."], "members": [{"member": "Hf", "note": "Its own record lists a doubt. Its step draws two distant sites together, and its energies may be far lower at a closer pair. Its first exchange was kept to paired silanols, and so may be at another site than that exchange's own record has. It lies at whichever site of one amorphous patch its own search chose, so a difference from another member can be that of their sites.", "r²SCAN+rVV10": -0.06, "HSE06-D3(BJ)": -0.1, "rev-vdW-DF2": -0.12, "RPBE": -0.84, "ωB97M-V": -0.07}, {"member": "Zr", "note": "Its own record lists a doubt. Its step draws two distant sites together, and its energies may be far lower at a closer pair. In RPBE another of its products lies lower. Its first exchange was kept to paired silanols, and so may be at another site than that exchange's own record has. It lies at whichever site of one amorphous patch its own search chose, so a difference from another member can be that of their sites.", "r²SCAN+rVV10": -0.11, "HSE06-D3(BJ)": -0.14, "rev-vdW-DF2": -0.14, "RPBE": -0.76, "ωB97M-V": -0.15}], "agreement": {"margin": 0.03, "all methods but RPBE": {"on_each_member's_sign": {"agree": 2, "disagree": 0}, "on_each_pair's_order": {"agree": 0, "disagree": 0, "too_close_to_tell": 1}}, "all methods": {"on_each_member's_sign": {"agree": 2, "disagree": 0}, "on_each_pair's_order": {"agree": 0, "disagree": 1}}, "HSE06-D3(BJ) against r²SCAN+rVV10": {"on_each_member's_sign": {"agree": 2, "disagree": 0}, "on_each_pair's_order": {"agree": 1, "disagree": 0}, "mean_difference": -0.035, "mean_absolute_difference_as_percent_of_the_mean_size": 41.2, "mean_absolute_difference_in_changes_between_members_as_percent_of_their_mean_size": 20.0}, "rev-vdW-DF2 against r²SCAN+rVV10": {"on_each_member's_sign": {"agree": 2, "disagree": 0}, "on_each_pair's_order": {"agree": 0, "disagree": 0, "too_close_to_tell": 1}, "mean_difference": -0.045, "mean_absolute_difference_as_percent_of_the_mean_size": 52.9, "mean_absolute_difference_in_changes_between_members_as_percent_of_their_mean_size": 60.0}, "ωB97M-V against r²SCAN+rVV10": {"on_each_member's_sign": {"agree": 2, "disagree": 0}, "on_each_pair's_order": {"agree": 1, "disagree": 0}, "mean_difference": -0.025, "mean_absolute_difference_as_percent_of_the_mean_size": 29.4, "mean_absolute_difference_in_changes_between_members_as_percent_of_their_mean_size": 60.0}, "RPBE against r²SCAN+rVV10": {"on_each_member's_sign": {"agree": 2, "disagree": 0}, "on_each_pair's_order": {"agree": 0, "disagree": 1}, "mean_difference": -0.715, "mean_absolute_difference_as_percent_of_the_mean_size": 841.2, "mean_absolute_difference_in_changes_between_members_as_percent_of_their_mean_size": 260.0}}}]}